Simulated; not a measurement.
{"formula": "Sr2Cu3Ge5", "space_group": "Ibam", "property": "optical response and colour of a metal", "method": {"name": "r²SCAN", "program": "dft", "known_error": "In our tests on 21 metals, its reflectance near 633 nm missed the measured one by 4 percentage points in the median, but by 19 to 28 in copper, TiN and AuAl₂, and in an earlier test by 38 in VN."}, "notes": ["The spectrum is that of independent particles, without local fields or spin–orbit coupling. The free electrons' damping isn't calculated, but taken as 0.1 eV. The transitions between bands are smeared by 0.1 eV, and their lifetimes, which would smooth peaks and dips, are left out.", "A reflectance is a flat surface's at normal incidence, and the colour is that of its mirror reflection in daylight. They and ε are means over polarisations. The film is free-standing and has that mean ε, and the sunlight is AM1.5G. The sphere is far smaller than the wavelength, and a value for a range is a mean over photon energy.", "r²SCAN puts the filled d bands of Cu too high, so any transitions from them begin too low, in a true metal by some tenths of an eV.", "The lowest plasmon is taken as the first energy at which ε₁ rises through zero with an ε₂ under 2, or under 5 if that zero is sharp. The strongest peak of energy loss can lie far higher. Over 8 eV ε₁ often grazes zero, so the plasmon can be many eV wide, and another zero could have counted. Its energy hasn't been tested against measurement."], "values": {"unscreened_plasma_energy_of_free_electrons_eV": 3.91, "least_unscreened_plasma_energy_over_polarisations_eV": 3.14, "polarisation_of_plasmon_and_onset": "along c", "lowest_plasmon_eV": 13.93, "interband_onset_eV": null, "reflectance_percent": {"450 nm": 51, "550 nm": 52, "633 nm": 52, "650 nm": 53}, "permittivity_at_633_nm": {"ε1": -0.53, "ε2": 16}, "interband_ε2": {"0.5 eV": 77, "0.75 eV": 41, "1 eV": 35, "1.25 eV": 18, "1.5 eV": 17, "2 eV": 16, "3 eV": 14, "5 eV": 7.4}, "plasmonic_quality_−ε1/ε2_at_633_nm": 0.03, "colour_CIELAB": {"L*": 77, "a*": 0, "b*": 1, "C*": 1}, "sunlight_absorbed_by_an_opaque_piece_percent": 41, "daylight_through_a_10_nm_film_percent": 28, "width_of_hyperbolic_range_eV": 0.0, "absorption_of_a_small_sphere_in_water_um2_per_um3": {"400 to 700 nm": 16, "700 to 1350 nm": 5.9}, "mean_interband_ε2_from_800_to_2500_nm": 33}, "structure": {"cell": {"a": 10.349, "b": 12.145, "c": 6.049}, "sites": [["Sr", "8j", 0.2434, 0.3738, 0], ["Cu", "4a", 0, 0, 0.25], ["Cu", "8j", 0.1221, 0.6311, 0], ["Ge", "4b", 0.5, 0, 0.25], ["Ge", "8g", 0, 0.2419, 0.25], ["Ge", "8j", 0.1411, 0.1145, 0]], "relaxed_in": "r²SCAN", "starting_structure": "a calculated one from the Alexandria database"}, "ground_state": {"method": "r²SCAN", "program": "dft", "energy_above_hull_meV_per_atom": 35, "magnetic_order": "none"}, "notes_on_the_results": {"notes": ["The free electrons' plasma energy is 3.91 eV (3.1 along a, 3.6 along b and 4.8 along c). The plasmon is given for light polarised along c, where the crystal conducts best. With the transitions between bands, the lowest plasmon lies at 13.93 eV, where that polarisation's ε₁ rises through zero and ε₂, with the free electrons' part, is 0.49.", "For light polarised along c, the ε₂ of the transitions between bands is already over 1 at 0.3 eV, the lowest energy that is looked at, so no onset is given. A clear window, in which it stays under 1 just above the plasmon, is looked for only where the plasmon lies under 5 eV.", "At 633 nm, by axis, ε is 7.1 + 17i along a, −2.1 + 14i along b and −6.6 + 18i along c. Depending on the polarisation, it reflects 46% along a, 51% along b and 60% along c, a contrast of 14 points.", "The absorption of a small sphere of it in water has no strong, clear peak between 0.5 and 5 eV, but rises to 72 μm² per μm³ by 5 eV. The sphere's plasmon needs ε₁ near −3.5 and a small ε₂.", "From 1.16 eV to 3.27 eV, ε₁ is negative for one polarisation and positive for another. But to count as hyperbolic it has to be larger in size than ε₂ in both, and no such range is 0.05 eV wide. Within that stretch it comes nearest at 1.41 eV, where ε is 8.1 + 10i along a, −15 + 20i along b and −12 + 20i along c."]}, "run_times": {"this_property": ["r²SCAN single point with independent-particle optics (20 atoms, 192 k-points, 96-point k-mesh for the optics, 278 bands, k·p interpolation between the k-points): 2.5 min on 16 vCPUs (Intel Xeon)."]}}